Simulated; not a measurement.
{"formula": "C13H13NO", "space_group": "P-1", "property": "electric field gradients and quadrupole couplings", "method": {"name": "r²SCAN+rVV10", "program": "dft", "known_error": "In our tests on 74 crystals, 83 quadrupole couplings of various elements lay typically 10% from the measured ones, and within 25% four times in five, though small ones can be far off."}, "notes": ["The gradients are for atoms at rest. Vzz is the tensor's principal value of largest size. A coupling is the size of eQVzz/h, for the isotope's tabulated quadrupole moment Q (Stone, IAEA, INDC(NDS)-0833, 2021). A site's number counts its element's sites in the structure's order.", "Our tests had no ²H, and no ¹⁴N in a molecule. Where water or a CH₃, NH₃ or NH₄ group turns, a measured coupling is an average, and can be far smaller.", "The remaining notes are on the crystal's structure and ground state.", "In a crystal of molecules, the gap in r²SCAN+rVV10 was typically 35 to 45% narrower than by G₀W₀ in our tests."], "caution": "Some of these results are doubtful; see the notes after them.", "structure": {"cell": {"a": 5.473, "b": 7.664, "c": 11.616, "alpha": 92, "beta": 92.27, "gamma": 90.78}, "sites": [["C", "2i", 0.0347, 0.2599, 0.4495], ["C", "2i", 0.0809, 0.7264, 0.787], ["C", "2i", 0.1283, 0.3595, 0.261], ["C", "2i", 0.1707, 0.8275, 0.5987], ["C", "2i", 0.1846, 0.3523, 0.3781], ["C", "2i", 0.2295, 0.8218, 0.7162], ["C", "2i", 0.2232, 0.8729, 0.1651], ["C", "2i", 0.2644, 0.8528, 0.2826], ["C", "2i", 0.33, 0.8245, 0.9583], ["C", "2i", 0.3721, 0.7946, 0.0843], ["C", "2i", 0.388, 0.3264, 0.7584], ["C", "2i", 0.4327, 0.3071, 0.8765], ["C", "2i", 0.4603, 0.753, 0.3202], ["H", "2i", -0.0116, 0.7024, 0.9532], ["H", "2i", 0.0772, 0.2563, 0.5412], ["H", "2i", 0.0727, 0.9527, 0.1352], ["H", "2i", 0.1472, 0.9177, 0.3432], ["H", "2i", 0.2436, 0.4342, 0.2061], ["H", "2i", 0.2268, 0.4975, 0.9291], ["H", "2i", 0.2873, 0.9036, 0.5454], ["H", "2i", 0.2332, 0.4027, 0.7294], ["H", "2i", 0.2801, 0.9613, 0.9462], ["H", "2i", 0.3469, 0.4206, 0.4136], ["H", "2i", 0.3905, 0.892, 0.7507], ["H", "2i", 0.4989, 0.8028, 0.9134], ["H", "2i", 0.4964, 0.7375, 0.4117], ["O", "2i", 0.2867, 0.3813, 0.9558], ["N", "2i", 0.1407, 0.7066, 0.9052]], "relaxed_in": "r²SCAN+rVV10", "starting_structure": "a measured one from the Crystallography Open Database"}, "values": {"sites": {"C1": {"Vzz_1e21_V_per_m2": 2.48, "asymmetry": 0.15}, "C2": {"Vzz_1e21_V_per_m2": -2.89, "asymmetry": 0.47}, "C3": {"Vzz_1e21_V_per_m2": 2.19, "asymmetry": 0.27}, "C4": {"Vzz_1e21_V_per_m2": 2.99, "asymmetry": 0.19}, "C5": {"Vzz_1e21_V_per_m2": 3.07, "asymmetry": 0.15}, "C6": {"Vzz_1e21_V_per_m2": 2.21, "asymmetry": 0.23}, "C7": {"Vzz_1e21_V_per_m2": 2.88, "asymmetry": 0.25}, "C8": {"Vzz_1e21_V_per_m2": 2.55, "asymmetry": 0.06}, "C9": {"Vzz_1e21_V_per_m2": 2.62, "asymmetry": 0.36}, "C10": {"Vzz_1e21_V_per_m2": 1.74, "asymmetry": 0.68}, "C11": {"Vzz_1e21_V_per_m2": 2.15, "asymmetry": 0.26}, "C12": {"Vzz_1e21_V_per_m2": -3.44, "asymmetry": 0.1}, "C13": {"Vzz_1e21_V_per_m2": 2.96, "asymmetry": 0.16}, "H1": {"Vzz_1e21_V_per_m2": 3.14, "asymmetry": 0.16, "isotope": "2H", "quadrupole_coupling_size_MHz": 0.217, "highest_NQR_line_MHz": 0.172}, "H2": {"Vzz_1e21_V_per_m2": 2.91, "asymmetry": 0.08, "isotope": "2H", "quadrupole_coupling_size_MHz": 0.201, "highest_NQR_line_MHz": 0.155}, "H3": {"Vzz_1e21_V_per_m2": 2.9, "asymmetry": 0.06, "isotope": "2H", "quadrupole_coupling_size_MHz": 0.2, "highest_NQR_line_MHz": 0.153}, "H4": {"Vzz_1e21_V_per_m2": 2.89, "asymmetry": 0.07, "isotope": "2H", "quadrupole_coupling_size_MHz": 0.2, "highest_NQR_line_MHz": 0.153}, "H5": {"Vzz_1e21_V_per_m2": 2.83, "asymmetry": 0.08, "isotope": "2H", "quadrupole_coupling_size_MHz": 0.195, "highest_NQR_line_MHz": 0.15}, "H6": {"Vzz_1e21_V_per_m2": 2.45, "asymmetry": 0.2, "isotope": "2H", "quadrupole_coupling_size_MHz": 0.169, "highest_NQR_line_MHz": 0.135}, "H7": {"Vzz_1e21_V_per_m2": 2.89, "asymmetry": 0.06, "isotope": "2H", "quadrupole_coupling_size_MHz": 0.2, "highest_NQR_line_MHz": 0.153}, "H8": {"Vzz_1e21_V_per_m2": 2.83, "asymmetry": 0.09, "isotope": "2H", "quadrupole_coupling_size_MHz": 0.195, "highest_NQR_line_MHz": 0.151}, "H9": {"Vzz_1e21_V_per_m2": 2.61, "asymmetry": 0.06, "isotope": "2H", "quadrupole_coupling_size_MHz": 0.181, "highest_NQR_line_MHz": 0.138}, "H10": {"Vzz_1e21_V_per_m2": 2.91, "asymmetry": 0.06, "isotope": "2H", "quadrupole_coupling_size_MHz": 0.201, "highest_NQR_line_MHz": 0.154}, "H11": {"Vzz_1e21_V_per_m2": 2.88, "asymmetry": 0.09, "isotope": "2H", "quadrupole_coupling_size_MHz": 0.199, "highest_NQR_line_MHz": 0.154}, "H12": {"Vzz_1e21_V_per_m2": 2.69, "asymmetry": 0.06, "isotope": "2H", "quadrupole_coupling_size_MHz": 0.186, "highest_NQR_line_MHz": 0.142}, "H13": {"Vzz_1e21_V_per_m2": 2.89, "asymmetry": 0.06, "isotope": "2H", "quadrupole_coupling_size_MHz": 0.2, "highest_NQR_line_MHz": 0.153}, "O": {"Vzz_1e21_V_per_m2": 14.9, "asymmetry": 0.87, "isotope": "17O", "quadrupole_coupling_size_MHz": 9.2, "highest_NQR_line_MHz": 2.48}, "N": {"Vzz_1e21_V_per_m2": -8.48, "asymmetry": 0.27, "Vzz_axis": "at 72° to the line to its nearest atom, an H", "isotope": "14N", "quadrupole_coupling_size_MHz": 4.19, "highest_NQR_line_MHz": 3.43}}}, "ground_state": {"method": "r²SCAN+rVV10", "program": "dft", "energy_above_hull_meV_per_atom": 158, "magnetic_order": "none"}, "notes_on_the_results": {"notes": ["By Löwdin's projections, N's p orbital along the axis of Vzz holds 1.63 electrons, and the two across it 1.21 each on average. These counts move charge from anions to cations, so they compare only between sites with like neighbours, and to about 0.03 electron. In our tests such counts followed large changes of a gradient, but not always those of about 10%.", "Where the asymmetry is near 1, Vzz's sign and axis say little.", "The remaining notes are on the crystal's structure and ground state.", "Its volume ends 7% smaller than in the measured structure from which it began. The calculation leaves out thermal and zero-point expansion."]}, "run_times": {"this_property": ["r²SCAN+rVV10 single point with electric field gradients (56 atoms, 84 k-points): 20 s on 16 vCPUs (AMD EPYC).", "r²SCAN+rVV10 single point (56 atoms, 84 k-points): 35 s on 16 vCPUs (AMD EPYC).", "Together these used 15 vCPU-minutes."]}}